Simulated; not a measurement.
{"formula": "PrInO3", "space_group": "Pnma", "property": "point defect", "of": {"defect": "Mg on Pr's site"}, "method": {"name": "HSE06 supercell at one k-point, with the atoms held where r²SCAN left them after a search in PBEsol, and corrected for its size", "program": "VASP 6.6.1, with our DFT code for the band gap and the permittivities, and pydefect 0.10.1 for the correction", "known_error": "Only two deep acceptors' levels were checked, which were 0.06 and 0.13 eV deeper than measured; it binds localised holes less deeply than our study in r²SCAN, by up to 2 eV in the widest gaps."}, "notes": ["Charges from +3 to −1 were calculated, in a supercell of 80 atoms whose images lie 11.4 Å apart. There, at one mean-value k-point, away from Γ, VASP relaxed 15 defect structures with PBEsol, and then, with r²SCAN, the best at each charge that the defect held. A relaxation stops, often at its first step in the second functional, once it is predicted to gain under 4 meV more in the first or 8 meV in the second, and that gain is counted. One that runs out of steps may have up to 50 meV left. The size correction (after Kumagai and Oba) uses a static permittivity of 18 to 22 by axis.", "A real Pr ion may take a hole itself, and turn tetravalent, so a state or level that has holes on other atoms may not be real.", "This Mg has no valence electron left to give once the defect's charge is −1, so at +1 the further holes are on the host's atoms. Only the nearest neighbours are listed, so longer bonds may be left out.", "The remaining notes are on the crystal's structure and ground state.", "Pr is calculated as trivalent, with its 4f electrons held in the core, so their moment and levels are left out. Its PAW file is pslibrary's, regenerated with an added f projector that was set by agreement with VASP.", "Pr's filled 4f level can really lie above the anions' bands, and narrow the gap greatly.", "The gap in r²SCAN is usually too narrow, unless a real 4f level lies inside it."], "caution": "Some of these results are doubtful; see the notes after them.", "structure": {"cell": {"a": 5.958, "b": 8.205, "c": 5.676}, "sites": [["Pr", "4c", 0.0606, 0.25, 0.4812], ["In", "4a", 0, 0, 0], ["O", "4c", 0.4526, 0.25, 0.6182], ["O", "8d", 0.1971, 0.5618, 0.6945]], "relaxed_in": "r²SCAN", "starting_structure": "a calculated one from the Materials Project"}, "values": {"host_band_gap_eV": 4.21, "stable_charges": [1, -1], "transition_levels": [{"charges": "+1/-1", "above_valence_band_eV": 0.67, "below_conduction_band_eV": 3.53}]}, "ground_state": {"method": "r²SCAN", "program": "our DFT code", "energy_above_hull_meV_per_atom": 0, "magnetic_order_without_4f_moments": "none"}, "notes_on_the_results": {"notes": ["VASP then ran HSE06 on three of the defect's structures and on the perfect cell, with the atoms held. Those are the states that were stable in r²SCAN or might become so, and the hybrid hasn't tested any other charge. The valence-band top is the perfect cell's highest level, moved by r²SCAN's step from its k-point to the true top, and the gap of 4.2 eV is HSE06's by our DFT code. The 4f electrons of Pr are held in the core, so any band edge, level or trapping that they would bring is left out.", "As the Fermi level rises through the gap, the defect's charge goes from +1 to −1. (+1/−1) lies 0.67 eV above the valence-band top and 3.53 eV below the conduction-band bottom. It takes more than one electron at once (negative U), and there the charge 0 lies 0.20 eV higher.", "Counting from the valence-band top, the study from r²SCAN's energies, in the same gap, has (+1/0) unsettled at 0.37 eV; (0/−1) at 0.77 eV. That study's energy at a charge of 0 isn't plain r²SCAN's, whose self-interaction tends to spread a carrier. The trapped hole's energy is taken from its orbital, as calculated in the same structure without that carrier.", "At a charge of −1, it has 4 O at 2.00 to 2.32 Å, where Pr had 6 O at 2.36 to 2.67 Å (of which 2 O are now 3.37 Å away), and lies 0.4 Å off the site. At a charge of +1, it has 6 O at 2.09 to 2.45 Å, where Pr had 6 O at 2.36 to 2.67 Å, and lies 0.5 Å off the site, and one O atom has moved 1.1 Å towards the defect's site, and two O have formed a bond of 1.55 Å.", "At a charge of +1, HSE06 leaves a force of 1.2 eV/Å, net of any in the perfect cell, on an atom, so that state might gain up to some tenths of an eV by relaxing. With self-interaction taken out, the study in r²SCAN traps a hole 0.77 eV from the valence-band top, at a charge of 0. Methods can differ by half an eV or more on such a carrier, even on one structure.", "HSE06 often makes so wide a gap too narrow, by a few tenths of an eV or, in the widest, by over 2 eV, so levels may lie further from one edge or both than is given, and one just inside the true gap may be missed.", "The remaining notes are on the crystal's structure and ground state.", "Learned potentials relaxed some other structures of this formula and put them higher, and DFT didn't calculate them, so one may still be lower."]}, "run_times": {"this_property": ["Our DFT code, r²SCAN single point (20 atoms, 36 k-points): 7 s on 4 vCPUs (AMD EPYC 9R45).", "Our DFT code, HSE06 single point with band energies (20 atoms, 24 k-points, bands at 2 k-points): 57 s on 16 vCPUs (AMD EPYC).", "Our DFT code, r²SCAN single point with band energies (20 atoms, 64 k-points, bands at 4 k-points): 18 s on 4 vCPUs (Intel Xeon 6975P-C).", "Our DFT code, r²SCAN DFPT Γ-point phonons, permittivity and Born charges with their ground state (20 atoms, 36 k-points, 144-point k-mesh for the field's response in a reduced basis): 27 min on 4 vCPUs (Intel Xeon 6975P-C).", "pydefect, finite-size charge corrections, 29 runs: 2 to 3 s each on 4 vCPUs, summing to 65 s.", "Its runs, timed or not, include those on the perfect crystal, and the semilocal search for the defect's structures."]}}